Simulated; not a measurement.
{"formula": "Sc2Co2Si2C", "space_group": "C2/m", "property": "plasma frequency and Fermi velocity", "method": {"name": "r²SCAN", "program": "The DFT code and BoltzTraP2 26.3.1", "known_error": "In our tests on 28 metals, its plasma frequencies missed the measured ones by 13% in the median and were mostly too high, most of all in the magnets Fe and FeSn, at 1.7 and 2.6 times the measured."}, "notes": ["BoltzTraP2 interpolated the bands from 608 irreducible k-points. The sums over the Fermi surface are at 300 K, without spin–orbit coupling. The plasma frequency is Drude's, unscreened. All electrons are taken to have one mean free path λ, which isn't calculated. Correlations that make electrons heavier are left out.", "The remaining notes are on the crystal's structure and ground state.", "r²SCAN puts the magnetic metals Cr, Fe and Co too low in energy beside many of their compounds, so one that has been made can seem unstable, most of all where that element is among its competing phases."], "values": {"plasma_frequency_eV": 3.1, "rms_fermi_velocity_1e5_m_per_s": 2.98, "resistivity_times_mean_free_path_1e-16_ohm_m2": 16.3, "lowest_plasma_frequency_eV": 2.42, "highest_plasma_frequency_eV": 3.63, "resistivity_times_mean_free_path_along_best_axis_1e-16_ohm_m2": 11.9, "resistivity_times_mean_free_path_along_worst_axis_1e-16_ohm_m2": 26.1}, "structure": {"cell": {"a": 10.116, "b": 3.683, "c": 6.44, "beta": 128.25}, "sites": [["Sc", "4i", 0.4364, 0, 0.7078], ["Co", "4i", 0.202, 0, 0.0923], ["Si", "4i", 0.1498, 0, 0.6901], ["C", "2a", 0, 0, 0]], "relaxed_in": "r²SCAN", "starting_structure": "a calculated one from the Alexandria database"}, "ground_state": {"method": "r²SCAN", "program": "dft", "energy_above_hull_meV_per_atom": 30, "magnetic_order": "none"}, "notes_on_the_results": {"notes": ["The plasma frequency is 3.63 eV at 20° from [101], 3.13 along b and 2.42 at 10° from [10−1], with a root mean square of 3.10. On their own k-mesh, these sums have 0.56 states per eV and atom at the Fermi level.", "The resistivity times λ is 11.9 × 10⁻¹⁶ Ω m² at 23° from [101], 16.3 along b and 26.1 at 7° from [10−1], with a harmonic mean of 16.3."]}, "run_times": {"this_property": ["r²SCAN single point with band energies, 3 runs (7 atoms, 480 k-points): from 8 s (bands at 205 k-points) to 10 s (bands at 320 k-points) on 16 vCPUs (AMD EPYC), summing to 27 s.", "BoltzTraP2, band interpolation and Boltzmann transport, 2 runs (7 atoms, 4 bands): 5 s (205 irreducible k-points) and 5 s (608 irreducible k-points) on 4 vCPUs (AMD EPYC).", "Together these used 7.9 vCPU-minutes."]}}